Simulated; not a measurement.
{"step": "Ti(N(CH3)2)2(C2H4)Cl* → Ti(N(CH3)2)2Cl* + C2H4*", "face": "Al₃Ti(110)", "about": "Part of a network of reactions for the thermal atomic layer deposition of Al3Ti on itself. The slab was cut from the crystal at rev-vdW-DF2's lattice (a = 3.833, c = 8.610 Å), and is 8.1 Å thick, with its lowest 57% of atoms held and Al outermost. In rev-vdW-DF2 it had the lowest surface energy of 23 endings of 9 low-index faces that aren't polar, each in its smallest cell, at chemical potentials midway between those of the film's equilibria with its two neighbouring solids. In rev-vdW-DF2's tests of this slab with Cl, CO and an adatom, a finer k-mesh than the energies' moved an energy of adsorption by up to 0.03 eV (1.9%), a wider cell (where the site was the same) by 0.007 eV (0.5%), and more held layers by 0.07 eV (4.5%), where the percentages are of those energies' mean size.", "method": "Plane-wave PAW DFT in our DFT code. rev-vdW-DF2 made the structures and vibrations, from starts that learned potentials proposed, and r²SCAN+rVV10, optB88-vdW and RPBE are single points on those structures. optB88-vdW is close kin to rev-vdW-DF2, so their agreement shows little, and RPBE has no dispersion, so it binds large fragments too weakly. A star marks what is adsorbed. Each fragment is alone in its cell on a clean face, where a film that grows is crowded and rough. Energies are electronic, with no zero-point energy unless they say so. The slab is Al88Ti24, with its lowest 64 atoms held, in a cell of 1.87 nm² by 27.5 Å, with a dipole correction. Its k-mesh is 2×2 shifted for structures and 2×2 shifted for energies, which are extrapolated from a Gaussian smearing of 0.2 eV. Each energy had a search for lower electronic states. rev-vdW-DF2's also tested for a magnet, and the other methods have spin only where it found one. Wavenumbers are with the slab held still, so by the reduced mass the stretch of a bond to one of its atoms is too low, by up to about half where that atom is much the lighter. Reactants and products are each at their lowest found, and apart, from runs that aren't among those timed here. Atoms count as bonded within 1.22 times the sum of their covalent radii plus 0.1 Å, and hollows of different stacking aren't told apart.", "search": "The learned potential PET-MAD began 32 scans, and refined the lowest. Another learned potential climbed from 32 copies of the lowest tops. DFT tried 2 of the lowest paths, and a lower one may exist. Moves between sites and conformers are taken to be faster than the step. One calculator jumped between all these structures, which is the likely cause of any warning on its trajectory's energy.", "known_errors": ["Against 15 barriers of small molecules on Ru, Rh, Ir and NiAl, derived from measurements (three are those of functionals that match molecular beams, one of them RPBE), the mean absolute error was 0.41 eV (46% of the mean size) in rev-vdW-DF2, 0.50 (55%) in r²SCAN+rVV10, 0.35 (39%) in optB88-vdW and 0.16 (18%) in RPBE. On average rev-vdW-DF2 put the 7 from the gas 0.56 eV (77%) too low, the 5 splittings on the surface 0.29 eV (31%) too low and the 3 recombinations 0.28 eV (22%) too high. In rev-vdW-DF2, 29 differences between them of over 0.2 eV (0.87 on average) were 58% off, and 86% had the right sign. So rev-vdW-DF2 missed our pass mark (0.2 eV and 25%, with differences under 50% off and 85% right in sign). RPBE met it. Trends between faces are barely tested. No measured case had a halogen, a precursor or a large ligand, or was on Mo or a silicide.", "In all 26 whole reactions that were checked against tabulated enthalpies (of metal halides, carbonyls and RuO₄), all four methods put the way from the gaseous precursor to the film too far uphill, by a mean 1.6 to 1.9 eV a molecule (47% to 57% of the mean size). Their spread doesn't show this error, and how it's shared among the steps is unknown.", "A random 162 steps were searched again on PET-MAD alone, about three times as hard and from another seed. In rev-vdW-DF2 its top was over 0.1 eV lower (about 14% of a typical barrier) in 24, and that much higher in 11. Only 10 of the lower ones were converged saddles that lead to the products, and those were at most 0.5 eV lower.", "As a test of the program alone, VASP made r²SCAN+rVV10 single points on the same structures for 1099 steps of smaller fragments without spin. Its barriers differed from our DFT code's by a mean 0.004 eV (0.6% of their mean size), and by at most 0.03."], "outcome": "The top is a saddle that was converged on DFT's forces, with a negative curvature along its mode. DFT relaxations from its two sides gave the structures before and after it. Those could stop at 0.05 eV/Å, so either may be a shelf and no true minimum. It's the highest point of a path of several stages, not all of which DFT followed. The reactants are still whole on both sides of this saddle, so it only changes how they're bound. A further search went on from there towards the products, and its top lies 0.24 eV lower in rev-vdW-DF2.", "top_above_the_reactants_eV": {"rev-vdW-DF2": 0.61, "r²SCAN+rVV10": 0.62, "optB88-vdW": 0.61, "RPBE": 0.55, "range": "0.07 eV, 12% of their mean size (0.01 eV without RPBE)"}, "reaction_energy_eV": {"rev-vdW-DF2": -0.12, "r²SCAN+rVV10": -0.06, "optB88-vdW": -0.13, "RPBE": -0.33, "range": "0.27 eV, 169% of their mean size (0.07 eV without RPBE)", "signs": "agree"}, "rates": {"about": "By transition-state theory, at kT/h over the highest in free energy of the top and the two sides, with no tunnelling, diffusion or count of equivalent paths. Where two fragments meet, a constant is per site, and is to be multiplied by both coverages. The adsorbate's atoms vibrate harmonically on a rigid slab, with imaginary modes and those under 50 cm⁻¹ raised to that, which understates the entropy of what is loosely bound.", "°C": [200, 300, 400], "forward": {"rev-vdW-DF2_zero_point_change_to_the_top_eV": -0.05, "rev-vdW-DF2_prefactor_over_the_top_at_300_°C_per_s": "6.5e+12", "log10_rate_constant_per_s": {"rev-vdW-DF2": [6.7, 7.8, 8.6], "r²SCAN+rVV10": [6.7, 7.8, 8.6], "optB88-vdW": [6.7, 7.8, 8.6], "RPBE": [7.4, 8.3, 9.0], "range": [0.7, 0.5, 0.4], "range_without_RPBE": [0.0, 0.0, 0.0]}}, "backward": {"rev-vdW-DF2_zero_point_change_to_the_top_eV": 0.03, "rev-vdW-DF2_prefactor_over_the_top_at_300_°C_per_s": "5.6e+11", "log10_rate_constant_per_s": {"rev-vdW-DF2": [3.7, 5.1, 6.0], "r²SCAN+rVV10": [4.3, 5.6, 6.5], "optB88-vdW": [3.5, 4.9, 6.0], "RPBE": [2.1, 3.8, 4.9], "range": [2.2, 1.8, 1.6], "range_without_RPBE": [0.8, 0.7, 0.5]}}}, "in_rev-vdW-DF2": {"apart": {"Ti(N(CH3)2)2(C2H4)Cl*": "Ti to 4 Al and 1 Ti; C to 1 Al; N to 1 Al (×2); Cl to 1 Al", "Ti(N(CH3)2)2Cl*": "Ti to 4 Al and 1 Ti; N to 1 Al (×2)", "C2H4*": "C to 1 Al (×2)"}, "along_the_path": {"before": {"eV_against_the_top_on_the_structures_mesh": -0.63, "parting_Ti1–C2_Å": 2.1, "bonded": "Ti to 4 Al and 1 Ti; C to 1 Al; N to 1 Al (×2); Cl to 1 Al"}, "top": {"eV_against_the_top_on_the_structures_mesh": 0.0, "parting_Ti1–C2_Å": 2.15, "bonded": "Ti to 4 Al and 1 Ti; C to 1 Al; N to 1 Al (×2); Cl to 1 Al"}, "after": {"eV_against_the_top_on_the_structures_mesh": -0.63, "parting_Ti1–C2_Å": 2.18, "bonded": "Ti to 4 Al and 1 Ti; C to 1 Al (×2); N to 1 Al (×2); Cl to 1 Al"}}, "at_the_top": {"bonds_to_the_slab_Å": {"Ti1–Ti(s)": [2.95], "Ti1–Al(s)": [2.95, 2.96, 3.01, 3.06], "C5–Al(s)": [2.1], "N12–Al(s)": [1.97], "N21–Al(s)": [1.97], "Cl26–Al(s)": [2.49]}, "own_bonds_Å": {"Ti1–C2": 2.15, "C2–C5": 1.52, "Ti1–N12": 2.32, "C8–N12": 1.47, "N12–C13": 1.49, "Ti1–N21": 2.29, "C17–N21": 1.48, "N21–C22": 1.48, "Ti1–Cl26": 2.39}, "bader_charge_e": -1.92, "bader_charges_e": {"Ti1": 1.43, "C2": -0.37, "C5": -0.63, "C8": 0.29, "N12": -1.34, "C13": 0.3, "C17": 0.29, "N21": -1.34, "C22": 0.29, "Cl26": -0.74}, "work_function_eV": {"clean": 4.31, "with_it": 3.93}, "d_band_centre_of_the_bonded_atoms_when_clean_eV": 1.23, "largest_move_of_a_slab_atom_Å": 0.18, "wavenumbers_cm-1": "137i 57 68 81 115 120 139 155 173 180 186 203 217 240 247 252 258 290 318 320 324 331 358 382 421 432 440 473 495 504 525 883 886 889 915 997 1010 1012 1058 1062 1065 1087 1088 1119 1122 1174 1193 1194 1345 1358 1376 1382 1409 1411 1422 1428 1437 1439 1443 1451 1454 1455 2806 2847 2864 2885 2892 2907 2923 2929 2940 2943 2961 2992 3018 3024 3024 3050", "structure_Å": "Ti1 0.00 0.00 1.71; C2 -1.88 -0.01 2.75; H3 -1.65 -0.79 3.50; H4 -1.96 0.93 3.31; C5 -3.15 -0.33 1.98; H6 -3.89 0.49 2.11; H7 -3.68 -1.24 2.30; C8 -1.11 2.95 2.64; H9 -1.21 2.76 3.73; H10 -2.03 2.60 2.14; H11 -1.04 4.05 2.51; N12 0.09 2.29 2.09; C13 1.24 2.93 2.78; H14 1.28 2.62 3.84; H15 2.19 2.67 2.31; H16 1.13 4.03 2.74; C17 1.27 -2.81 2.71; H18 2.17 -2.49 2.17; H19 1.23 -3.92 2.70; H20 1.36 -2.50 3.76; N21 0.04 -2.25 2.10; C22 -1.09 -2.95 2.76; H23 -2.05 -2.67 2.33; H24 -1.11 -2.74 3.85; H25 -0.98 -4.05 2.64; Cl26 2.28 0.09 2.44; Ti(s) 0.04 -0.02 -1.24; Al(s) 2.47 0.73 0.05; Al(s) -2.40 -0.81 0.07; Al(s) 0.27 2.49 0.15; Al(s) -0.16 -2.52 0.16"}}, "notes": ["Whatever has over nine atoms other than H is in a wider cell than the rest. Each energy is taken against its own cell's clean slab."], "run_times": ["a search for a fragment's poses with the learned potential PET-MAD (138 atoms): 1,025 s on 16 vCPUs (AMD EPYC).", "a search for a step's saddles with the learned potential PET-MAD, 2 runs (138 atoms): 1,475 to 2,108 s each on 16 vCPUs (AMD EPYC, Intel Xeon).", "rev-vdW-DF2 search for a saddle and its ends in our DFT code, with the learned potential PET-MAD choosing the steps, 3 runs (138 atoms): 346 to 3,825 s each on 16 vCPUs (AMD EPYC).", "rev-vdW-DF2 relaxation of a slab in our DFT code (112 atoms): 39 s on 16 vCPUs (AMD EPYC).", "rev-vdW-DF2 single point on a slab in our DFT code, with a search for lower electronic states, 3 runs (112 to 138 atoms): 21 to 639 s each on 16 vCPUs (AMD EPYC, Intel Xeon).", "r²SCAN+rVV10 single point on a slab in our DFT code, with a search for lower electronic states, 2 runs (112 to 138 atoms): 121 to 170 s each on 16 vCPUs (AMD EPYC, Intel Xeon).", "optB88-vdW single point on a slab in our DFT code, with a search for lower electronic states, 2 runs (112 to 138 atoms): 41 to 127 s each on 16 vCPUs (AMD EPYC, Intel Xeon).", "RPBE single point on a slab in our DFT code, with a search for lower electronic states, 2 runs (112 to 138 atoms): 27 to 38 s each on 16 vCPUs (AMD EPYC).", "searches for saddles and their ends with a learned potential, and not DFT (138 atoms): 44 s on one shared H100.", "rev-vdW-DF2 force constants of an adsorbate by finite differences in our DFT code, 5 runs (138 atoms): 639 to 1,826 s each on 16 vCPUs (AMD EPYC, Intel Xeon)."]}